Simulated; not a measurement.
{"formula": "Sc2HfTiAs4", "space_group": "P2/m", "property": "altermagnetism and spin splitting", "method": {"name": "r²SCAN", "program": "dft", "known_error": "Its classing of a given order agreed with a second analysis for all 137 antiferromagnets in our tests, so it is as sure as the calculated order and structure."}, "notes": ["The values leave out spin–orbit coupling.", "The remaining notes are on the crystal's structure and ground state.", "r²SCAN can give a metal moments that are too large, or that the real one lacks, and can choose the wrong order."], "structure": {"cell": {"a": 6.579, "b": 3.804, "c": 6.621, "beta": 109.53}, "sites": [["Sc", "1a", 0, 0, 0], ["Sc", "1e", 0.5, 0.5, 0], ["Hf", "1f", 0, 0.5, 0.5], ["Ti", "1g", 0.5, 0, 0.5], ["As", "2m", 0.2526, 0, 0.7459], ["As", "2n", 0.257, 0.5, 0.258]], "relaxed_in": "r²SCAN", "starting_structure": "a calculated one from the Alexandria database"}, "values": {"is_altermagnet": false, "largest_spin_moment_within_a_sphere_μB": 0.64}, "ground_state": {"method": "r²SCAN", "program": "dft", "energy_above_hull_meV_per_atom": 38, "magnetic_order": "antiferromagnetic"}, "notes_on_the_results": {"notes": ["In the calculated order, spins are parallel out to 3.80 Å, and opposed in all of the Ti–Ti pairs at 6.58 Å and in all at 6.62 Å. The real crystal's pattern can be another.", "It isn't an altermagnet, since a translation takes one spin's atoms to the other's, which makes the two spins' bands the same at every k-point. None of the orders that were searched is one."]}}